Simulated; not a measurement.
{"formula": "C17H15NS", "space_group": "P2_1", "property": "spin–orbit splittings at the band edges", "method": {"name": "r²SCAN with spin–orbit coupling", "program": "dft", "known_error": "In our tests on 11 semiconductors with no atom heavier than tellurium, r²SCAN's split-off energies were typically 5% under the measured ones (in Carrier and Wei, arXiv:cond-mat/0403409), while its gaps are usually too narrow, and its spin splittings have had only one test against measurement (Sakano et al., arXiv:1205.3005)."}, "notes": ["The bands, and so the gap, were made self-consistent with spin–orbit coupling, with no atom moved.", "Coordinates of k are in the reciprocal axes of the conventional cell.", "The remaining notes are on the crystal's structure and ground state.", "In a crystal of molecules, the gap in r²SCAN+rVV10 was typically 35 to 45% narrower than by G₀W₀ in our tests."], "values": {"r²SCAN_gap_without_the_coupling_eV": 2.69, "r²SCAN_gap_with_the_coupling_eV": 2.69, "valence_top_at": "zone-boundary point k = (0, 0, 0.5)", "conduction_bottom_at": "zone-boundary point k = (0, 0, 0.5)", "valence_spin_splitting_meV": 0, "valence_spin_splitting_coefficient_α_eV_Å": "under 0.05", "conduction_spin_splitting_meV": 0, "conduction_spin_splitting_coefficient_α_eV_Å": "under 0.05"}, "structure": {"cell": {"a": 7.82, "b": 8.285, "c": 10.259, "beta": 100.28}, "sites": [["C", "2a", 0.0312, 0.0083, 0.1267], ["C", "2a", 0.0165, 0.9172, 0.454], ["C", "2a", 0.0166, 0.52, 0.1158], ["C", "2a", 0.0719, 0.5546, -0.0011], ["C", "2a", 0.094, 0.9945, 0.3568], ["C", "2a", 0.1177, 0.8799, 0.576], ["C", "2a", 0.1713, 0.3719, 0.5762], ["C", "2a", 0.2365, 0.6384, 0.0217], ["C", "2a", 0.2711, 0.0384, 0.3847], ["C", "2a", 0.2924, 0.922, 0.6041], ["C", "2a", 0.2995, 0.6606, 0.1585], ["C", "2a", 0.3343, 0.7006, 0.9311], ["C", "2a", 0.3551, 0.1368, 0.2908], ["C", "2a", 0.3674, 1, 0.5087], ["C", "2a", 0.456, 0.7387, 0.2055], ["C", "2a", 0.4884, 0.7808, 0.9778], ["C", "2a", 0.4498, 0.2984, 0.8862], ["H", "2a", 0.1029, 0.9592, 0.8743], ["H", "2a", 0.0586, 0.8159, 0.649], ["H", "2a", 0.1523, 0.9448, 0.1201], ["H", "2a", 0.191, 0.2676, 0.6428], ["H", "2a", 0.2189, 0.3392, 0.4862], ["H", "2a", 0.2496, 0.4709, 0.626], ["H", "2a", 0.2643, 0.2247, 0.2375], ["H", "2a", 0.2871, 0.6843, 0.8261], ["H", "2a", 0.3688, 0.8983, 0.7011], ["H", "2a", 0.4029, 0.0636, 0.2164], ["H", "2a", 0.3283, 0.3611, 0.8525], ["H", "2a", 0.4659, 0.2018, 0.3461], ["H", "2a", 0.5031, 0.0359, 0.5308], ["H", "2a", 0.5012, 0.7547, 0.3108], ["H", "2a", 0.4365, 0.3314, 0.0915], ["N", "2a", 0.0156, 0.5358, 0.7617], ["S", "2a", 0.1557, 0.584, 0.2541]], "relaxed_in": "r²SCAN+rVV10", "starting_structure": "a measured one from the Crystallography Open Database"}, "ground_state": {"method": "r²SCAN+rVV10", "program": "dft", "energy_above_hull_meV_per_atom": 167, "magnetic_order": "none"}, "notes_on_the_results": {"notes": ["Without the coupling, neither edge is a threefold level that lies clear of the other bands, so no split-off energy is given.", "Spins at the valence edge: the band's two branches lie within 1 meV of each other. Near the zone-boundary point k = (0, 0, 0.5) they have no splitting that is linear in k, or one with a coefficient under 0.05 eV Å.", "Spins at the conduction edge: the band's two branches lie within 1 meV of each other. Near the zone-boundary point k = (0, 0, 0.5) they have no splitting that is linear in k, or one with a coefficient under 0.05 eV Å.", "The remaining notes are on the crystal's structure and ground state.", "Its volume ends 9% smaller than in the measured structure from which it began. The calculation leaves out thermal and zero-point expansion."]}, "run_times": {"this_property": ["r²SCAN single point, 2 runs (68 atoms): 18 s (18 k-points) and 24 s (60 k-points) on 16 vCPUs.", "r²SCAN single point with band energies, 3 runs (68 atoms, 18 k-points): from 11 s (bands at 11 k-points) to 42 s (bands at 68 k-points) on 16 vCPUs, summing to 76 s.", "r²SCAN+SOC single point with band energies (68 atoms, 18 k-points, with a search for the band edges over many further k-points): 2.3 min on 16 vCPUs (Intel Xeon).", "Together these used 68 vCPU-minutes."]}}